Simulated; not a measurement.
{"formula": "Bi6Ti3RuO18", "space_group": "P1", "property": "electric field gradients and quadrupole couplings", "method": {"name": "r²SCAN", "program": "dft", "known_error": "In our tests on 74 crystals, none a known magnet or with a U, 83 quadrupole couplings lay typically 10% from the measured ones, but small ones can be far off, and in four salts with nearly degenerate d orbitals Fe's Mössbauer splittings were mostly 1.6 to 3 times too large."}, "notes": ["The gradients are for atoms at rest. Vzz is the tensor's principal value of largest size. A coupling is the size of eQVzz/h, for the isotope's tabulated quadrupole moment Q (Stone, IAEA, INDC(NDS)-0833, 2021, and for Bi arXiv:2503.19488). A site's number counts its element's sites in the structure's order. The gradients are calculated with harder PAW data than usual, which can change the gradients at elements other than Bi by about a tenth.", "Spin–orbit coupling is left out, which can move the gradients at and beside Bi. In our tests it moved some heavy elements' by next to nothing, and Bi's in Bi₂Se₃ by over half.", "The gradients are those of the magnetic state, whose order, uneven filling of the orbitals or slight distortion can give a site a gradient or an asymmetry that the structure's symmetry forbids. Where it makes a site's atoms differ, the largest is given. An NQR line leaves out the hyperfine field of that order, which would split it.", "The remaining notes are on the crystal's structure and ground state.", "Without a U, r²SCAN can turn an insulating oxide or halide with moments into a metal.", "The magnetic orders were compared without spin–orbit coupling, which is strong on Ru, and can change which is lowest.", "r²SCAN can give a metal moments that are too large, or that the real one lacks, and can choose the wrong order."], "caution": "Some of these results are doubtful; see the notes after them.", "values": {"sites": {"Bi1": {"Vzz_1e21_V_per_m2": -41.1, "asymmetry": 0.37, "Vzz_axis": "at 24° to its shortest bond (to O)", "isotope": "209Bi", "quadrupole_coupling_size_MHz": 420, "highest_NQR_line_MHz": 69.2}, "Bi2": {"Vzz_1e21_V_per_m2": -34.9, "asymmetry": 0.26, "Vzz_axis": "at 16° to its shortest bond (to O)", "isotope": "209Bi", "quadrupole_coupling_size_MHz": 356, "highest_NQR_line_MHz": 59.0}, "Bi3": {"Vzz_1e21_V_per_m2": -25.8, "asymmetry": 0.28, "Vzz_axis": "at 31° to its shortest bond (to O)", "isotope": "209Bi", "quadrupole_coupling_size_MHz": 264, "highest_NQR_line_MHz": 43.7}, "Bi4": {"Vzz_1e21_V_per_m2": -35.5, "asymmetry": 0.43, "Vzz_axis": "at 36° to its shortest bond (to O)", "isotope": "209Bi", "quadrupole_coupling_size_MHz": 363, "highest_NQR_line_MHz": 59.5}, "Bi5": {"Vzz_1e21_V_per_m2": -34.5, "asymmetry": 0.48, "Vzz_axis": "at 18° to its shortest bond (to O)", "isotope": "209Bi", "quadrupole_coupling_size_MHz": 352, "highest_NQR_line_MHz": 57.5}, "Bi6": {"Vzz_1e21_V_per_m2": -21.3, "asymmetry": 0.55, "Vzz_axis": "at 31° to its shortest bond (to O)", "isotope": "209Bi", "quadrupole_coupling_size_MHz": 217, "highest_NQR_line_MHz": 35.3}, "Ti1": {"Vzz_1e21_V_per_m2": -4.41, "asymmetry": 0.54, "isotope": "49Ti", "quadrupole_coupling_size_MHz": 26.3, "highest_NQR_line_MHz": 5.48}, "Ti2": {"Vzz_1e21_V_per_m2": 1.5, "asymmetry": 0.32, "isotope": "49Ti", "quadrupole_coupling_size_MHz": 8.93, "highest_NQR_line_MHz": 1.89}, "Ti3": {"Vzz_1e21_V_per_m2": 1.76, "asymmetry": 0.5, "isotope": "49Ti", "quadrupole_coupling_size_MHz": 10.5, "highest_NQR_line_MHz": 2.2}, "Ru": {"Vzz_1e21_V_per_m2": 3.29, "asymmetry": 0.63, "isotope": "101Ru", "quadrupole_coupling_size_MHz": 36.6, "highest_NQR_line_MHz": 10.3}, "O1": {"Vzz_1e21_V_per_m2": 2.48, "asymmetry": 0.7, "isotope": "17O", "quadrupole_coupling_size_MHz": 1.54, "highest_NQR_line_MHz": 0.427}, "O2": {"Vzz_1e21_V_per_m2": -1.11, "asymmetry": 0.75, "isotope": "17O", "quadrupole_coupling_size_MHz": 0.685, "highest_NQR_line_MHz": 0.189}, "O3": {"Vzz_1e21_V_per_m2": -1.16, "asymmetry": 0.76, "isotope": "17O", "quadrupole_coupling_size_MHz": 0.716, "highest_NQR_line_MHz": 0.197}, "O4": {"Vzz_1e21_V_per_m2": -3.52, "asymmetry": 0.34, "isotope": "17O", "quadrupole_coupling_size_MHz": 2.18, "highest_NQR_line_MHz": 0.64}, "O5": {"Vzz_1e21_V_per_m2": -4.09, "asymmetry": 0.49, "isotope": "17O", "quadrupole_coupling_size_MHz": 2.53, "highest_NQR_line_MHz": 0.728}, "O6": {"Vzz_1e21_V_per_m2": 3.04, "asymmetry": 0.59, "isotope": "17O", "quadrupole_coupling_size_MHz": 1.88, "highest_NQR_line_MHz": 0.532}, "O7": {"Vzz_1e21_V_per_m2": -2.22, "asymmetry": 0.19, "isotope": "17O", "quadrupole_coupling_size_MHz": 1.37, "highest_NQR_line_MHz": 0.409}, "O8": {"Vzz_1e21_V_per_m2": 5.04, "asymmetry": 0.1, "isotope": "17O", "quadrupole_coupling_size_MHz": 3.12, "highest_NQR_line_MHz": 0.934}, "O9": {"Vzz_1e21_V_per_m2": 4.87, "asymmetry": 0.12, "isotope": "17O", "quadrupole_coupling_size_MHz": 3.01, "highest_NQR_line_MHz": 0.902}, "O10": {"Vzz_1e21_V_per_m2": -3.59, "asymmetry": 0.39, "isotope": "17O", "quadrupole_coupling_size_MHz": 2.22, "highest_NQR_line_MHz": 0.648}, "O11": {"Vzz_1e21_V_per_m2": -3.65, "asymmetry": 0.34, "isotope": "17O", "quadrupole_coupling_size_MHz": 2.26, "highest_NQR_line_MHz": 0.664}, "O12": {"Vzz_1e21_V_per_m2": -3.84, "asymmetry": 0.51, "isotope": "17O", "quadrupole_coupling_size_MHz": 2.38, "highest_NQR_line_MHz": 0.681}, "O13": {"Vzz_1e21_V_per_m2": 3.96, "asymmetry": 0.88, "isotope": "17O", "quadrupole_coupling_size_MHz": 2.45, "highest_NQR_line_MHz": 0.662}, "O14": {"Vzz_1e21_V_per_m2": -2.29, "asymmetry": 0.92, "isotope": "17O", "quadrupole_coupling_size_MHz": 1.42, "highest_NQR_line_MHz": 0.379}, "O15": {"Vzz_1e21_V_per_m2": 2.35, "asymmetry": 0.56, "isotope": "17O", "quadrupole_coupling_size_MHz": 1.45, "highest_NQR_line_MHz": 0.413}, "O16": {"Vzz_1e21_V_per_m2": 4.57, "asymmetry": 0.6, "isotope": "17O", "quadrupole_coupling_size_MHz": 2.83, "highest_NQR_line_MHz": 0.8}, "O17": {"Vzz_1e21_V_per_m2": 4.18, "asymmetry": 0.18, "isotope": "17O", "quadrupole_coupling_size_MHz": 2.59, "highest_NQR_line_MHz": 0.772}, "O18": {"Vzz_1e21_V_per_m2": -2.23, "asymmetry": 0.27, "isotope": "17O", "quadrupole_coupling_size_MHz": 1.38, "highest_NQR_line_MHz": 0.409}}}, "structure": {"cell": {"a": 5.343, "b": 5.392, "c": 12.88, "alpha": 89.89, "beta": 101.98, "gamma": 90.22}, "sites": [["Bi", "1a", 0, 0, 0], ["Bi", "1a", 0.0694, 0.4859, 0.2073], ["Bi", "1a", 0.2818, 0.4958, 0.6076], ["Bi", "1a", 0.4685, 0.5082, 0.0013], ["Bi", "1a", 0.6073, 0.9983, 0.2054], ["Bi", "1a", 0.7747, 0.0061, 0.6096], ["Ti", "1a", 0.1963, 0.0403, 0.4223], ["Ti", "1a", 0.3633, 0.0483, 0.7762], ["Ti", "1a", 0.868, 0.5512, 0.7774], ["Ru", "1a", 0.6903, 0.5562, 0.4262], ["O", "1a", 0.0459, 0.0834, 0.2821], ["O", "1a", 0.0603, 0.2828, 0.7279], ["O", "1a", 0.1221, 0.7813, 0.7272], ["O", "1a", 0.2744, 0.2668, 0.1001], ["O", "1a", 0.2884, 0.7663, 0.0989], ["O", "1a", 0.3452, 0.0927, 0.5829], ["O", "1a", 0.3855, 0.044, 0.9131], ["O", "1a", 0.3937, 0.3728, 0.4111], ["O", "1a", 0.4822, 0.8611, 0.4094], ["O", "1a", 0.5563, 0.3621, 0.7569], ["O", "1a", 0.6572, 0.8622, 0.7578], ["O", "1a", 0.6908, 0.5903, 0.583], ["O", "1a", 0.69, 0.5585, 0.2824], ["O", "1a", 0.7729, 0.2703, 0.0999], ["O", "1a", 0.7873, 0.7678, 0.1009], ["O", "1a", 0.9176, 0.2953, 0.463], ["O", "1a", 0.9903, 0.7827, 0.4567], ["O", "1a", 0.9795, 0.5517, 0.9142]], "relaxed_in": "r²SCAN", "starting_structure": "a guess, made by putting other elements into another crystal's structure, and relaxing or resizing it with learned potentials"}, "ground_state": {"method": "r²SCAN", "program": "dft", "energy_above_hull_meV_per_atom": 6, "magnetic_order": "ferromagnetic", "kind_of_order_is_decided_in_this_method": false}, "notes_on_the_results": {"notes": ["By Löwdin's projections, Bi1's p orbital along the axis of Vzz holds 0.62 electrons, and the two across it 0.51 each on average; Bi2's p orbital along the axis of Vzz holds 0.60 electrons, and the two across it 0.51 each on average; Bi4's p orbital along the axis of Vzz holds 0.63 electrons, and the two across it 0.51 each on average. These counts move charge from anions to cations, so they compare only between sites with like neighbours, and to about 0.03 electron. In our tests an imbalance of under 0.2 electron followed the gradient poorly.", "At Ti1, Ti2, Ti3, Ru, O1, O2, O3, O4, O5, O6, O7, O8, O9, O10, O11, O12, O13, O14, O15, O16, O17 and O18, a coarser mesh of k-points may change the gradient by up to a quarter, or by 0.04 × 10²¹ V/m² where it is small.", "Where the asymmetry is near 1, Vzz's sign and axis say little.", "The remaining notes are on the crystal's structure and ground state.", "The magnetic order is undecided, since the lowest states are too close to rank with confidence.", "The ground state's Fermi level lies about 1.4 eV below a gap of about 1.0 eV, with 4 holes between them for every 28 atoms."]}, "run_times": {"this_property": ["r²SCAN single point with electric field gradients, 2 runs (28 atoms, spin-polarised, 800 eV cutoff): 8.7 min (160 k-points) and 25 min (280 k-points) on 16 vCPUs (AMD EPYC).", "r²SCAN single point (28 atoms, 280 k-points, spin-polarised): 4.6 min on 16 vCPUs (AMD EPYC).", "Together these used 10 vCPU-hours."]}}